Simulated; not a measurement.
{"formula": "AgCuSnSe4", "space_group": "Imma", "property": "orbital make-up of the electronic states", "method": {"name": "r²SCAN, with Löwdin's projections of the states", "program": "our DFT code", "known_error": "In our tests on 61 crystals, our DFT code and VASP agreed within 0.05 eV on a centre and 1 point on a share nine times in ten, but another choice of orbitals often changes a share by 10 to 60% of itself, and typically moves a centre by 0.1 eV, or by 0.3 for an early metal's d and 0.7 for a metal's p."}, "notes": ["Our DFT code projects the states on free atoms' orbitals, made orthogonal by Löwdin's method, and our own script averages over energy, so counts and shares are approximate.", "A shell's centre is the mean energy of the middle 80% of its filled states, over all its element's atoms, and its marks are the means around their 10% and 90% points. Its count includes its share of the bonds, so a formally empty shell has one too.", "Energies are from the Fermi level, and states are counted down to −12 eV, or −17 for Sn 5s, Sn 5p and Se 4p. A shell may have gaps between its marks, so its centre is a mean and needn't be a level. Weight in a distant band can pull a mark far out, and the centre too.", "Densities of states are of both spins, and are converged to about 5%, except beside narrow peaks and in dips. Those at the Fermi level are averaged over about 0.1 eV, so beside a steep edge they take in its tail.", "The rest of the states lies in shells that aren't named, such as most elements' outer s, or in no orbital, as between the atoms. Most metals' empty p shells aren't projected on, so their neighbours' counts and shares take in part of that weight.", "These states are calculated without spin–orbit coupling, which would split Se 4p and Sn 5p."], "caution": "The crystal's structure or ground state is in some doubt; see the notes after the results.", "structure": {"cell": {"a": 7.714, "b": 7.979, "c": 10.671}, "sites": [["Ag", "4e", 0, 0.25, 0.6456], ["Cu", "4c", 0.25, 0.25, 0.25], ["Sn", "4a", 0, 0, 0], ["Se", "8h", 0, 0.0348, 0.248], ["Se", "8i", 0.2423, 0.25, 0.0149]], "relaxed_in": "r²SCAN", "starting_structure": "a calculated one from the Alexandria database"}, "values": {"filled_shells": {"Ag 4d": {"electrons_per_atom": 9.7, "centre_eV": -3.9, "lower_mark_eV": -4.9, "upper_mark_eV": -2.1}, "Cu 3d": {"electrons_per_atom": 9.5, "centre_eV": -3.07, "lower_mark_eV": -4.2, "upper_mark_eV": -1.9}, "Sn 5s": {"electrons_per_atom": 1.3, "centre_eV": -7.94, "lower_mark_eV": -13.8, "upper_mark_eV": -4.9}, "Sn 5p": {"electrons_per_atom": 2.1, "centre_eV": null, "lower_mark_eV": null, "upper_mark_eV": -1.9}, "Se 4p": {"electrons_per_atom": 4.6, "centre_eV": -2.88, "lower_mark_eV": -5.6, "upper_mark_eV": -0.6}}, "states_at_the_fermi_level_per_eV_per_atom": 0.46, "mean_states_per_eV_per_atom_in_ranges_from_the_fermi_level": {"−1.5 to 0 eV": 0.64, "−0.3 to 0 eV": 0.47, "0 to 0.3 eV": 0.63, "0 to 1.5 eV": 0.27}, "shares_at_the_fermi_level_percent": {"Se 4p": 72, "Cu 3d": 17, "Ag 4d": 6, "Sn 5p": 1, "Sn 5s": 1, "the rest": 4}, "states_at_the_fermi_level_per_eV_per_atom_of_its_element": {"Ag 4d": 0.18, "Cu 3d": 0.55, "Sn 5s": 0.019, "Sn 5p": 0.032, "Se 4p": 0.58}}, "ground_state": {"method": "r²SCAN", "program": "our DFT code", "energy_above_hull_meV_per_atom": 90, "magnetic_order": "antiferromagnetic", "kind_of_order_is_decided_in_this_method": false}, "notes_on_the_results": {"notes": ["Part of Sn 5p lies far down, among the s bands, which pull its lower mark down to −13.4 eV, and can pull its centre too, which comes out at −5.67 eV, so neither is given as a value.", "Within 1.5 eV of the Fermi level the density of states, per eV and atom and averaged over about 0.1 eV, is highest (0.80) at −0.55 eV. Within 1.5 eV of the Fermi level it is lowest (0.017) at +0.65 eV.", "The remaining notes are on the crystal's structure and ground state.", "Started from a learned potential's guess instead, DFT relaxes the crystal into another form, with space group Imma and 24.20 Å³ per atom, which is 13 meV per atom lower, and which the energy above the hull doesn't count.", "Only some starts reach its moments, and DFT often gives such a metal moments that the real one lacks, so this one's may not be real."]}, "run_times": {"this_property": ["Our DFT code, r²SCAN single point with density of states (28 atoms, 100 k-points, 486-point k-mesh for the density of states, spin-polarised): 5.4 min on 16 vCPUs (Intel Xeon)."]}}